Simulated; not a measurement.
{"formula": "LiRuF6", "space_group": "R-3", "property": "magnetocrystalline anisotropy and orbital moments", "method": {"name": "r²SCAN with spin–orbit coupling, in the projected form, by second variation", "program": "dft", "known_error": "On insulators with first-row d³ or high-spin d⁵ ions in our tests, it missed the measured anisotropy by up to 0.35 meV per magnetic atom. On eight of those in the DFT code, second variation missed by up to 0.13 meV, which was half of that crystal's measured value, and gave the wrong sign for one with a tiny anisotropy. r²SCAN has no unique form for spins that can tilt. On 60 random magnets with small cells, in the DFT code but with older PAW data and coarser k-meshes, the spin–orbit part in its multicollinear form, which we trust less, differed from the projected form's by a median of 21%, and had the other sign for 6. In the projected form, second variation came within 10% of self-consistent runs for 56 of the 58 of those that had both."}, "notes": ["These values belong to the calculated collinear order, which may well not be the real one, and another order would have others.", "With 4d and 5d ions we have set three insulators against measurements, whose sizes are uncertain by a factor of two or three. For SrRu₂O₆ and NaOsO₃ r²SCAN gave the measured easy axis, but a smaller size, by up to about five times, or fifteen with canting left out. For (NH₄)₂ReF₆, with rubidium standing in for its ammonium, it gave about twice the size that a powder's susceptibility suggests, and the other sign.", "The anisotropy is for 0 K, and includes the dipolar energy. We haven't tested the orbital moments against measurements.", "The remaining notes are on the crystal's structure and ground state.", "r²SCAN can choose the wrong magnetic order, or give one to a crystal that really has none."], "caution": "The crystal's structure or ground state is in some doubt; see the notes after the results.", "values": {"anisotropy_constant_MJ_per_m3": -0.24, "anisotropy_energy_meV_per_magnetic_atom": -0.15, "easy_plane_at_right_angles_to": "[0.01 0.13 1]", "direction_is_clear_of_the_known_error": false, "orbital_moments_μB": {"spins along [0.01 0.13 1]": {"Ru": -0.03, "F": 0.004}, "spins along [0.37 1 −0.01]": {"Ru": -0.03, "F": 0.004}}}, "structure": {"cell": {"a": 5.026, "c": 13.505}, "sites": [["Li", "3a", 0, 0, 0], ["Ru", "3b", 0, 0, 0.5], ["F", "18f", 0.0141, 0.3831, 0.2467]], "relaxed_in": "r²SCAN", "starting_structure": "a calculated one from the Materials Project"}, "ground_state": {"method": "r²SCAN", "program": "dft", "energy_above_hull_meV_per_atom": 0, "magnetic_order": "antiferromagnetic"}, "notes_on_the_results": {"notes": ["In the calculated order, spins are opposed in 2/3 of the Ru–Ru pairs at 5.03 Å and in 2/3 at 5.36 Å. The real crystal's pattern can be another.", "Spin–orbit coupling is added to the collinear state by second variation. In r²SCAN the spin moments within atomic spheres are Ru ±1.62, F ±0.12 μB. Without spin–orbit coupling, and on a rough k-mesh, the gap is about 2.1 eV.", "The spins come out lying in the plane at right angles to [0.01 0.13 1]. Along [0.01 0.13 1] they cost 0.149 meV per magnetic atom more, so K = −0.242 MJ/m³. In our tests on insulators semilocal functionals have missed by as much as this K, so which direction is easiest is in some doubt. The order has less symmetry than the crystal, and this is for the domain whose spins are reversed by the shortest step along [110] and kept by that along b.", "In meV per magnetic atom, the energy along [0.37 1 −0.01] less that along [0.01 0.13 1] is made of −0.145 from spin–orbit coupling in second variation and −0.004 from the dipolar fields between the atoms (without a sample's shape). Half the change in each element's spin–orbit energy is Li +0.000, Ru −0.140, F −0.008. That splits what two elements cause together equally between them, and would add up to the first part if second order were exact.", "Orbital moments are means over a site's atoms, projected on orthogonalised (Löwdin) atomic orbitals, in second variation, and positive where parallel to the atom's spin.", "The dipolar part is summed over the spin density of the run without spin–orbit coupling. It leaves out each atom's field on itself, taking an atom to be all the points that lie nearest to it.", "In its projected form, r²SCAN sees the spin density only along the direction that is being tested, so a tilt of the spins away from that direction has no exchange field.", "The finest k-mesh has 432 points, with a smearing of 0.05 eV. The directions are compared by their free energies at that smearing. The PAW data and the cutoff, of 627 eV, are the defaults of the DFT code.", "The remaining notes are on the crystal's structure and ground state.", "Without a U, the gap in r²SCAN of a compound with moments on an open d shell can be several times too narrow.", "The ground state leaves out spin–orbit coupling, which is strong on Ru, and can change or remove the moments, and with them the order and any gap."]}, "run_times": {"this_property": ["r²SCAN single point (16 atoms, 54 k-points, spin-polarised): 20 s on 4 vCPUs (Intel Xeon).", "NumPy and SciPy, dipolar sum over the spin density: 10 s on 4 vCPUs (Intel Xeon).", "r²SCAN single point with force-theorem magnetic anisotropy, continued from the converged state (16 atoms, 54 k-points, 432-point k-mesh for the non-self-consistent bands, spin-polarised): 4.7 min on 4 vCPUs (Intel Xeon).", "Together these used 21 vCPU-minutes."]}}